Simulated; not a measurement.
{"formula": "YSbS3", "space_group": "P2_1/m", "property": "point defect", "of": {"defect": "Sb vacancy"}, "method": {"name": "r²SCAN+rVV10 supercell at one k-point, searched from several starting structures in PBEsol, corrected for its size, and set against HSE06's band edges", "program": "VASP 6.6.1, with our DFT code for the band edges and the permittivity, and pydefect 0.10.1 for the correction"}, "notes": ["Charges from +3 to −3 were calculated, in a supercell of 50 atoms whose images lie 11.0 Å apart. There, at one mean-value k-point, away from Γ, VASP relaxed 38 defect structures with PBEsol, and then, with r²SCAN+rVV10, the best at each charge that the defect held. A relaxation stops, often at its first step in the second functional, once it is predicted to gain under 4 meV more in the first or 8 meV in the second, and that gain is counted. One that runs out of steps may have up to 50 meV left. The size correction (after Kumagai and Oba) uses a static permittivity of 14 to 41 by axis.", "At a charge of −1 or above, the vacancy's holes can bond the anions around it in many ways. So further starting structures brought those anions together, or moved one towards the empty site. The most promising new structures, if any, were also relaxed in r²SCAN+rVV10, and count where it finds them clearly lower. A still lower one isn't ruled out.", "The remaining notes are on the crystal's structure and ground state.", "Without spin–orbit coupling, a narrow gap in r²SCAN+rVV10 of a compound of Sb, Te, Hg or Tl can be too wide as well as too narrow."], "caution": "Some of these results are doubtful; see the notes after them.", "values": {"host_band_gap_eV": 1.38, "stable_charges": [1, -3], "transition_levels": [{"charges": "+1/-3", "above_valence_band_eV": 0.53, "below_conduction_band_eV": 0.85}], "formation_energy_with_fermi_level_at_valence_band_top_eV": {"+3": 1.47, "+1": 0.91, "0": 1.92, "-1": 2.3, "-3": 3.05}, "formation_energy_with_fermi_level_in_mid_gap_eV": 0.97, "growth_for_these_energies": {"favours_the_defect": "most", "chemical_potentials_from_elements_at_0_K_eV": {"Sb": -0.67}, "in_equilibrium_with": ["the phases into which the crystal would decompose, in its place", "solid Sb₂S₃ from the Materials Project", "solid Y₂S₃ from the Materials Project", "solid YS₂ (structure by analogy)"]}, "opposite_growth": {"chemical_potentials_from_elements_at_0_K_eV": {"Sb": 0.0}, "in_equilibrium_with": ["the phases into which the crystal would decompose, in its place", "elemental Sb"], "adds_to_formation_energy_eV": 0.67}, "capture_of_a_carrier": {"charge_before": 0, "captures": "hole", "zero_phonon_line_eV": 1.01, "relaxation_energy_eV": 0.8, "mean_phonon_energy_meV": 13, "huang_rhys_factor": 62.2, "classical_barrier_to_nonradiative_capture_eV": 0.01, "emission_peak_if_radiative_eV": null, "emission_width_at_300_K_eV": null}}, "structure": {"cell": {"a": 7.529, "b": 3.992, "c": 7.664, "beta": 94.54}, "sites": [["Y", "2e", 0.0853, 0.25, 0.241], ["Sb", "2e", 0.4096, 0.25, 0.8234], ["S", "2e", 0.1298, 0.25, 0.6258], ["S", "2e", 0.462, 0.25, 0.3345], ["S", "2e", 0.8115, 0.25, 0.9727]], "relaxed_in": "r²SCAN+rVV10", "starting_structure": "a calculated one from the Alexandria database"}, "ground_state": {"method": "r²SCAN+rVV10", "program": "our DFT code", "energy_above_hull_meV_per_atom": 32, "magnetic_order": "none"}, "notes_on_the_results": {"notes": ["Aligned by the mean electrostatic potential, HSE06's valence-band top lies 0.24 eV below r²SCAN+rVV10's, and its conduction-band bottom 0.18 eV above r²SCAN+rVV10's, whose gap is 0.96 eV with the supercell's settings. These values leave out spin–orbit coupling, which narrows the ground state's gap by 0.02 eV. Unless it is said below, a deep level stays put while those edges move, so its depth changes by that edge's shift.", "The level (+1/−3) takes more than one electron at once (negative U), and there the charge 0 lies 0.48 eV higher, −1 lies 0.32 eV higher and −2 lies 0.19 eV higher with its hole self-trapped (and its self-interaction taken out).", "At a charge of −3, its 3 nearest S (at first 2.49 to 2.56 Å away) move about 0.1 Å outwards. At a charge of +1, one S atom nearby moves 2.5 Å, into the empty site, and then has 2 S at 2.08 Å.", "At a charge of −1 it or the atoms near it can rearrange, but the best such structure that was found misses being stable by 0.32 eV where it comes nearest: one S atom nearby moves 1.6 Å towards the site, and then has 1 S at 2.07 Å and 1 Sb at 2.50 Å.", "These energies put the crystal 32 meV per atom above its competing phases of other formulas, so it is taken as level with them, which narrows the chemical potentials' range or fixes them.", "At a charge of 0 the defect can capture a hole from the valence-band top, which frees 1.01 eV. The atoms then move, by 8.3 amu^½ Å in mass-weighted distance, and give 0.80 eV to phonons, so the emission peaks at 0.21 eV. Of that relaxation, 0.11 eV is the correction for the cell's size, mostly for the ions' polarisation beyond it. The motion and its forces are only those within the cell. By the forces that set off that motion, the phonons' mean energy is 13 meV, and so the Huang–Rhys factor is 62. That makes the band 0.24 eV wide at half its height in the cold, and 0.48 eV at 300 K. The two states' parabolas cross 0.01 eV up, which is the classical barrier to capture without light. Any error in HSE06's gap passes into these energies. This capture is at the level (+1/0), 1.01 eV above the valence-band top and 0.37 eV below the conduction-band bottom. That isn't among the levels above, since the state at a charge of 0 misses being stable by 0.48 eV where it comes nearest. In that state, with one unpaired electron and 61% of the atoms' spin on one Sb, one S atom nearby moves 2.6 Å, into the empty site, and then has 2 S at 2.06 to 2.09 Å. Stiff modes rule the phonons' mean energy, so the Huang–Rhys factor is a lower bound. By these energies so much of what the capture frees goes to phonons that it would hardly give light, so its peak and width are only for information. In our tests in GaN, this method's emission peaks were 0.15 to 0.9 eV too low.", "With the Fermi level at the valence-band top, the formation energy is 2.70 eV at a charge of −2. By these runs that charge is never stable.", "With the Fermi level less than 0.37 eV below the conduction-band bottom its energy is below zero, so it would form until it had pushed the Fermi level back.", "The size correction reaches 1.6 eV, so the energy at a charge of −3 is less sure. Only the nearest neighbours are listed, so longer bonds may be left out.", "The remaining notes are on the crystal's structure and ground state.", "The crystal's relaxation moved far from the starting structure.", "The crystal's strongest bonds, judged by their lengths, formed layers before its relaxation, and now form a three-dimensional network."], "on_the_method": {"known_error": "This sort of defect wasn't checked systematically, but donors' levels deeper than 0.1 eV were 0.4 eV from measured ones on average, and anion vacancies' 0.6 eV; formation energies were 0.5 eV off for Schottky and Frenkel pairs, nearly all in halides, and a like calculation of neutral oxygen vacancies was 0.8 eV off."}}, "run_times": {"this_property": ["Our DFT code, r²SCAN single point, 2 runs (10 atoms): 9 s (40 k-points) and 15 s (168 k-points) on 4 vCPUs (AMD EPYC).", "Our DFT code, r²SCAN single point with band energies (10 atoms, 40 k-points, bands at 93 k-points): 6 s on 16 vCPUs (AMD EPYC).", "Our DFT code, r²SCAN single point with band energies (10 atoms, 40 k-points, bands at 11 k-points): 7 s on 4 vCPUs (AMD EPYC).", "Our DFT code, HSE06 single point with band energies (10 atoms, 72 k-points, bands at 1 k-point): 77 s on 16 vCPUs (Intel Xeon).", "Our DFT code, r²SCAN single point with band energies (10 atoms, 96 k-points, bands at 4 k-points): 10 s on 4 vCPUs (Intel Xeon).", "Our DFT code, r²SCAN DFPT Γ-point phonons, permittivity and Born charges with their ground state (10 atoms, 90 k-points, further k-points of its own for the field's response): 66 s on 16 vCPUs (Intel Xeon).", "pydefect, finite-size charge corrections, 51 runs: 2 to 4 s each on 4 vCPUs, summing to 2.0 min.", "Its runs, timed or not, include those on the perfect crystal, and any on an element, but not those behind its hull of competing phases."]}}